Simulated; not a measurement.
{"formula": "Ba4SbSe2", "space_group": "I4_1/amd", "property": "plasma frequency and Fermi velocity", "method": {"name": "r²SCAN+rVV10", "program": "The DFT code and BoltzTraP2 26.3.1", "known_error": "In our tests on 28 metals, its plasma frequencies missed the measured ones by 13% in the median and were mostly too high, most of all in the magnets Fe and FeSn, at 1.7 and 2.6 times the measured."}, "notes": ["BoltzTraP2 interpolated the bands from 265 irreducible k-points. The sums over the Fermi surface are at 300 K, without spin–orbit coupling. The plasma frequency is Drude's, unscreened. All electrons are taken to have one mean free path λ, which isn't calculated. Correlations that make electrons heavier are left out.", "These are the figures of the magnetic order that is given, and can change much with that order."], "caution": "The crystal's structure or ground state is in some doubt; see the notes after the results.", "values": {"plasma_frequency_eV": 1.0, "rms_fermi_velocity_1e5_m_per_s": 2.14, "resistivity_times_mean_free_path_1e-16_ohm_m2": 120, "lowest_plasma_frequency_eV": 0.97, "highest_plasma_frequency_eV": 1.08, "resistivity_times_mean_free_path_along_best_axis_1e-16_ohm_m2": 109, "resistivity_times_mean_free_path_along_worst_axis_1e-16_ohm_m2": 126, "spin_polarisation_of_current_percent": 59}, "structure": {"origin_choice": 2, "cell": {"a": 10.559, "c": 10.281}, "sites": [["Ba", "16h", 0, 0.0679, 0.1954], ["Sb", "4a", 0, 0.75, 0.125], ["Se", "8d", 0, 0, 0.5]], "relaxed_in": "r²SCAN+rVV10", "starting_structure": "a calculated one from the Alexandria database"}, "ground_state": {"method": "r²SCAN+rVV10", "program": "dft", "energy_above_hull_meV_per_atom": 101, "magnetic_order": "ferromagnetic"}, "notes_on_the_results": {"notes": ["The plasma frequency is 0.97 eV in the ab plane and 1.08 along c, with a root mean square of 1.00.", "The resistivity times λ is 126 × 10⁻¹⁶ Ω m² in the ab plane and 109 along c, with a harmonic mean of 120.", "The mean plasma frequency is 0.90 eV for the majority spin and 0.45 eV for the minority spin, which add in squares. In these sums the two spins have 0.28 and 0.07 states per eV and atom, with root-mean-square velocities of 2.12 and 2.21 × 10⁵ m/s. With one relaxation time, the current's spin polarisation is 59%, in favour of the majority spin.", "The remaining notes are on the crystal's structure and ground state.", "DFT often gives a metal weak moments that the real one lacks, so this one's may not be real."]}, "run_times": {"this_property": ["r²SCAN+rVV10 single point with band energies, 5 runs (14 atoms, 192 k-points, spin-polarised): from 25 s (bands at 59 k-points) to 4.3 min (bands at 320 k-points) on 16 vCPUs, summing to 12 min.", "BoltzTraP2, band interpolation and Boltzmann transport, 3 runs (14 atoms, 9 bands): from 2 s (18 irreducible k-points) to 3 s (265 irreducible k-points) on 4 vCPUs (AMD EPYC), summing to 7 s.", "Together these used 3.3 vCPU-hours."]}}